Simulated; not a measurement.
{"formula": "Y5Se6", "space_group": "C2/m", "property": "relaxed structure and formation energy", "method": {"name": "r²SCAN+rVV10", "program": "dft"}, "notes": ["A learned potential took the relaxation's first steps, and DFT finished it. No distortion of lower symmetry was looked for, except any that an order of spins or orbitals brings, so the crystal may be unstable against one.", "The hull is built from a list of measured and predicted phases of these elements, in the same method. Most of those were relaxed by a learned potential and then loosely by DFT, which in a few left the potential's cell as it was.", "In our tests the cohesive energies of 22 transition metals missed by 0.4 eV per atom on average, and a compound carries its elements' errors in proportion.", "The states at the Fermi level are averaged over about 0.1 eV.", "A label such as Y1 counts that element's sites, in the structure's order.", "The formation energy is relative to hcp Y (ferromagnetic in r²SCAN+rVV10, unlike the real metal; the moments lower that metal by about 40 meV per Y atom) and trigonal Se.", "Our list of phases has no other structure of this formula, so none was compared."], "structure": {"cell": {"a": 6.996, "b": 12.107, "c": 6.988, "beta": 109.53}, "sites": [["Y", "2a", 0, 0, 0], ["Y", "4g", 0, 0.3353, 0], ["Y", "4h", 0, 0.1654, 0.5], ["Se", "4i", 0.2539, 0, 0.7442], ["Se", "8j", 0.247, 0.3354, 0.7477]], "relaxed_in": "r²SCAN+rVV10", "before_relaxation": {"source": "a calculated one from the Alexandria database", "space_group": "C2/m", "cell": {"a": 7.061, "b": 12.177, "c": 7.032, "beta": 109.53}, "sites": [["Y", "2a", 0, 0, 0], ["Y", "4g", 0, 0.3347, 0], ["Y", "4h", 0, 0.1651, 0.5], ["Se", "4i", 0.2542, 0, 0.7444], ["Se", "8j", 0.2466, 0.3355, 0.7473]]}}, "values": {"formation_energy_eV_per_atom": -2.163, "energy_above_hull_meV_per_atom": 0, "cohesive_energy_eV_per_atom": 5.61, "band_gap_eV": 0.0, "states_at_fermi_level_per_eV_per_atom": 0.39, "unenhanced_sommerfeld_coefficient_mJ_per_K2_per_mol_of_atoms": 0.92, "density_g_per_cm3": 5.47, "volume_Å3_per_atom": 25.36, "magnetic_order": "none", "dimensions_of_bonding": 3, "is_polar": false, "nearest_neighbours_Å": {"Y–Se": 2.84}, "neighbours": {"Y1": "6 Se (4 at 2.85 and 2 at 2.91 Å) [YSe₆ octahedron]", "Y2": "6 Se (2 at 2.84, 2 at 2.85 and 2 at 2.90 Å) [YSe₆ octahedron]", "Y3": "6 Se (2 at 2.84, 2 at 2.86 and 2 at 2.87 Å) [YSe₆ octahedron]", "Se1": "5 Y (4 at 2.84 and 1 at 2.91 Å)", "Se2": "5 Y at 2.85 to 2.90 Å"}, "shortest_distances_of_other_pairs_Å": {"Y–Y": 3.99}, "lowest_mixture_of_other_formulas": [{"formula": "Y3Se4", "space_group": "C2/m", "share_of_atoms": 0.636, "formation_energy_eV_per_atom": -2.182, "structure_is_by_analogy": true}, {"formula": "YSe", "space_group": "Fm-3m", "share_of_atoms": 0.364, "formation_energy_eV_per_atom": -2.041, "structure_is_from": "the Materials Project"}], "energy_above_that_mixture_meV_per_atom": -32}, "notes_on_the_results": {"notes": ["Through their 6 Se, Y1 and Y2 each share edges with 10 Y, and corners with 4 Y (Y–Se–Y 178 to 179°). Through its 6 Se, Y3 shares edges with 9 Y, and corners with 6 Y (Y–Se–Y 178 to 179°).", "The relaxed crystal is itself among the listed phases, one from Alexandria.", "No lower state came from starting with parallel or opposed spins."], "on_the_method": {"known_error": "On compounds with a large volume per atom in our tests, it missed measured formation enthalpies by 0.06 eV per atom and volumes by 1.7% on average. Its competing phases and elements may have used any of our builds. Put on one zero, their energies agreed within 0.13 meV per atom in nine of ten, but about one magnetic run in fifty ended in another state."}}, "run_times": {"relaxation_and_ground_state": ["The learned potential PET-MAD, first guess at the structure, which DFT may not use (11 atoms): 12 s on 4 vCPUs (AMD EPYC).", "r²SCAN+rVV10 single point, 2 runs (11 atoms): 16 s (120 k-points, light settings) and 18 s (36 k-points, spin-polarised) on 4 vCPUs (AMD EPYC).", "r²SCAN+rVV10 single point, 10 runs: from 6 s (11 atoms, 5×5×5 k-mesh, light settings) to 17 s (22 atoms, 60 k-points, spin-polarised, light settings) on 16 vCPUs (AMD EPYC), summing to 1.9 min.", "r²SCAN+rVV10 relaxation, 2 runs (11 atoms): 14 s (135 k-points, 5 steps) and 25 s (288 k-points, 4 steps) on 16 vCPUs (AMD EPYC).", "r²SCAN+rVV10 single point with band energies (11 atoms, 192 k-points, bands at 230 k-points): 15 s on 16 vCPUs (AMD EPYC).", "Together these used 47 vCPU-minutes."]}}